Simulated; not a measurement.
{"formula": "CsPb(BF4)Br2", "space_group": "P-4m2", "property": "refractive index and optical absorption", "method": {"name": "r²SCAN with spin–orbit coupling, by independent particles, with the shift that would give HSE06's gap without the coupling, and without excitons, local fields or phonons", "program": "dft", "known_error": "In our tests it missed 15 measured gaps of compounds of Tl, Pb or Bi by 0.4 eV on average, mostly too low, and eight refractive indices were 4% too high."}, "notes": ["Each transition is smeared by 0.1 eV, which limits how well an onset is placed.", "Local fields, which are strong in a molecule or a molecular ion, would lower the index most along its bonds, and can halve the birefringence.", "In our tests on five halides of Tl or Pb, HSE06's gap with the coupling was 0.4 to 1.0 eV narrower than the measured one.", "The remaining notes are on the crystal's structure and ground state.", "Without spin–orbit coupling, the gap in r²SCAN+rVV10 of a halide of Tl or Pb is typically about 10% too narrow.", "With spin–orbit coupling a gap in r²SCAN+rVV10 is usually too narrow, so it needn't be nearer the real one than the gap without."], "structure": {"cell": {"a": 5.623, "c": 6.669}, "sites": [["Cs", "1a", 0, 0, 0], ["Pb", "1c", 0.5, 0.5, 0.5], ["B", "1b", 0.5, 0.5, 0], ["Br", "2g", 0, 0.5, 0.3681], ["F", "4k", 0.2967, 0.5, 0.8777]], "relaxed_in": "r²SCAN+rVV10", "starting_structure": "a calculated one from the Alexandria database"}, "values": {"refractive_index_at_long_wavelengths": 1.84, "electronic_permittivity": 3.39, "refractive_index_at_589_nm": 1.95, "refractive_index_at_589_nm_by_polarisation": {"across c": 2.07, "along c": 1.68}, "birefringence_at_long_wavelengths": 0.275, "birefringence_at_589_nm": 0.391, "abbe_number": 7.1, "onset_of_direct_absorption_at_1_per_μm_eV": 2.88, "onset_above_band_gap_eV": 0.16, "onset_of_direct_absorption_at_10_per_μm_eV": 2.94, "direct_absorption_at_589_nm_per_μm": 0, "efficiency_of_an_ideal_solar_cell_0.5_μm_thick_by_direct_absorption_percent": 5.6}, "ground_state": {"method": "r²SCAN+rVV10", "program": "dft", "energy_above_hull_meV_per_atom": 28, "magnetic_order": "none"}, "notes_on_the_results": {"notes": ["Every transition is moved up by 0.35 eV, which without the coupling would make the least direct gap 3.97 eV, as in HSE06. The coupling narrows r²SCAN's least direct gap by 1.09 eV, to 2.54 eV, which the shift makes 2.88 eV. It narrows r²SCAN's band gap by 1.07 eV, and the same change turns the 3.79 eV in HSE06 into 2.72 eV.", "Some polarisation reaches 1 per μm at 2.88 eV, and at 3.92 eV all of them do, a spread of 1.04 eV. By axis, it is first reached at 2.88 eV across c and 3.92 eV along c.", "Up to 10 eV, the mean ε₂, smoothed by 0.1 eV, has peaks of 2.8 at 4.6 eV, 2.2 at 7.5 eV and 2.4 at 9.0 eV.", "Sunlight (AM1.5G) offers 3.8 mA/cm² above the band gap of 2.72 eV, of which a film 500 nm thick on a mirror, with no reflection at its front, absorbs 2.5 by direct transitions. With only the radiative loss of a perfect absorber with that gap, a film's efficiency would be 5.6%.", "Without the coupling, by the same functional and shift, absorption would reach 1 per μm at 3.97 eV, which is 0.18 eV above its band gap of 3.79 eV; the spread between polarisations would be 0.80 eV; the index at 589 nm would be 1.86; the Abbe number would be 16.8; a film's efficiency would be 0.0%."]}, "run_times": {"this_property": ["r²SCAN single point, 2 runs (9 atoms): 8 s (48 k-points) and 17 s (192 k-points) on 4 vCPUs (Intel Xeon).", "r²SCAN single point with band energies, 3 runs (9 atoms, 48 k-points): from 10 s (bands at 10 k-points) to 17 s (bands at 40 k-points) on 4 vCPUs (Intel Xeon), summing to 39 s.", "HSE06 single point with band energies (9 atoms, 32 k-points, bands at 1 k-point): 9 s on 16 vCPUs (Intel Xeon).", "r²SCAN+SOC single point with band energies (9 atoms, 48 k-points, with a search for the band edges over many further k-points): 9 s on 16 vCPUs (AMD EPYC).", "r²SCAN+SOC single point with independent-particle optics (9 atoms, 64 k-points, 8,000-point k-mesh for the optics, 148 bands): 7.8 min on 16 vCPUs (Intel Xeon).", "r²SCAN single point with independent-particle optics (9 atoms, 64 k-points, 8,000-point k-mesh for the optics, 74 bands): 2.0 min on 16 vCPUs (Intel Xeon).", "r²SCAN single point with independent-particle optics (9 atoms, 5×5×5 k-mesh, 74 bands, k·p interpolation between the k-points): 45 s on 4 vCPUs (Intel Xeon).", "Together these used 2.8 vCPU-hours."]}}